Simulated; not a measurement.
{"formula": "DyPtF7", "space_group": "P2_1/c", "property": "orbital make-up of the electronic states", "method": {"name": "r²SCAN, with Löwdin's projections of the states", "program": "our DFT code", "known_error": "In our tests on 61 crystals, our DFT code and VASP agreed within 0.05 eV on a centre and 1 point on a share nine times in ten, but another choice of orbitals often changes a share by 10 to 60% of itself, and typically moves a centre by 0.1 eV, or by 0.3 for an early metal's d and 0.7 for a metal's p."}, "notes": ["Our DFT code projects the states on free atoms' orbitals, made orthogonal by Löwdin's method, and our own script averages over energy, so counts and shares are approximate.", "A shell's centre is the mean energy of the middle 80% of its filled states, over all its element's atoms, and its marks are the means around their 10% and 90% points. Its count includes its share of the bonds, so a formally empty shell has one too.", "What a shell has below the lowest energy that is counted, as in the 2s bands of N, O and F, is left out, so its count can be short.", "Energies are from the valence-band top, and states are counted down to −12 eV. A shell may have gaps between its marks, so its centre is a mean and needn't be a level. Weight in a distant band can pull a mark far out, and the centre too.", "The shares of the highest filled and the lowest empty state are means over any states that are degenerate with them. Those within 0.3 eV can differ, since a flatter band nearby can outweigh that state.", "The rest of the states lies in shells that aren't named, such as most elements' outer s, or in no orbital, as between the atoms. Most metals' empty p shells aren't projected on, so their neighbours' counts and shares take in part of that weight.", "The d shell of Dy is wide enough to take in part of the neighbours' states, so its weight in the filled states can be too high.", "These states are calculated without spin–orbit coupling, which would split Pt 5d.", "The remaining notes are on the crystal's structure and ground state.", "Dy is calculated as trivalent, with its 4f electrons held in the core, so their moment and levels are left out. Its PAW file is pslibrary's, regenerated with an added f projector that was set by agreement with VASP.", "The gap in r²SCAN is usually too narrow, but the 4f levels that are left out, above all Pr's and Tb's, can really lie inside a wide gap, and make the real one narrower still.", "With spin–orbit coupling a gap in r²SCAN is usually too narrow, so it needn't be nearer the real one than the gap without.", "The ground state's values with spin–orbit coupling are our DFT code's without it, plus the changes that VASP finds in r²SCAN, since our DFT code can't add it with our PAW files that hold 4f electrons in the core."], "caution": "The crystal's structure or ground state is in some doubt; see the notes after the results.", "values": {"filled_shells": {"Dy 5d": {"electrons_per_atom": 0.9, "centre_eV": -4.02, "lower_mark_eV": -6.3, "upper_mark_eV": -2.0}, "Pt 5d": {"electrons_per_atom": 7.3, "centre_eV": -3.22, "lower_mark_eV": -6.7, "upper_mark_eV": -0.2}, "F 2p": {"electrons_per_atom": 5.5, "centre_eV": -3.36, "lower_mark_eV": -5.9, "upper_mark_eV": -1.5}}, "shares_within_0.3_eV_of_the_valence_band_top_percent": {"Pt 5d": 51, "F 2p": 47, "the rest": 1}, "shares_within_0.3_eV_of_the_conduction_band_bottom_percent": {"Pt 5d": 56, "F 2p": 35, "Dy 5d": 3, "the rest": 7}, "shares_of_the_highest_filled_state_percent": {"F 2p": 51, "Pt 5d": 48, "the rest": 1}, "shares_of_the_lowest_empty_state_percent": {"Pt 5d": 57, "F 2p": 31, "Dy 5d": 3, "the rest": 9}}, "structure": {"cell": {"a": 8.777, "b": 5.438, "c": 11.846, "beta": 117.75}, "sites": [["Dy", "4e", 0.1865, 0.239, 0.2641], ["Pt", "4e", 0.2717, 0.7423, 0.0424], ["F", "4e", 0.0229, 0.7456, 0.9492], ["F", "4e", 0.0342, 0.5948, 0.7315], ["F", "4e", 0.2557, 0.5546, 0.1755], ["F", "4e", 0.2756, 0.0382, 0.1345], ["F", "4e", 0.2756, 0.0616, 0.4577], ["F", "4e", 0.2936, 0.564, 0.4133], ["F", "4e", 0.4795, 0.2269, 0.3604]], "relaxed_in": "r²SCAN", "starting_structure": "a calculated one from the Materials Project"}, "ground_state": {"method": "r²SCAN", "program": "our DFT code", "energy_above_hull_meV_per_atom": 0, "magnetic_order_without_4f_moments": "none"}, "notes_on_the_results": {"notes": ["The remaining notes are on the crystal's structure and ground state.", "The ground state's band edges weren't searched for again with spin–orbit coupling, so its gap with that may be too wide."]}, "run_times": {"this_property": ["Our DFT code, r²SCAN single point with density of states (36 atoms, 45 k-points, 420-point k-mesh for the density of states): 97 s on 16 vCPUs (AMD EPYC)."]}}